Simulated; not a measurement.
{"material": "monolayer SnS on VSe₂", "family": "contacts to monolayer semiconductors", "design": {"channel": "SnS", "contact": "VSe2", "face": null}, "system": "monolayer SnS on VSe₂", "channel": "SnS", "contact": "VSe₂", "contact_structure": "1T", "contact_face": "(0001)", "method": "One unstrained sheet on a slab of the contact, relaxed in r²SCAN+rVV10 by our DFT code, with 0.1 eV of Gaussian smearing, from a structure that the learned potential PET-MAD had chosen and relaxed. The free sheet's HSE06 band edges, with spin–orbit shifts from r²SCAN in VASP, are placed by the electrostatic potential at the sheet's innermost atoms. The values are the cells' weighted mean.", "check_against_measurements": {"summary": "Against published spectra of 18 monolayers on clean conductors (such as those of Bruix et al.), hole barriers were 0.20 eV off (root mean square, and 0.64 at worst), and the change from one channel to another 0.13 eV off, while three monolayer transistors' electron barriers (Xing et al. and Liu et al.) were 0.16 to 0.63 eV under the calculated ones. The change from one contact to another is much less sure: in those spectra it was 0.23 eV off, no better than predicting no change (0.20), and in devices, mostly of thicker flakes that were calculated as one sheet, it was 0.34 eV off against 0.42, a gain that rests on one laboratory's series, with only 5 of 14 large calculated changes measured at half their size or more. One more measured contact gave no result, as its relaxation didn't settle. A later comparison, with one spectrum each of MoSSe, WSSe, PtTe₂, phosphorene, arsenene and PbI₂ (such as that of Sakano et al.), was worse: their hole barriers were 0.38 eV off (0.73 for phosphorene), and a change of channel 0.41 eV, against 0.73 for predicting none. Beyond those, only the dichalcogenides of Mo and W, PtSe₂, InSe and GaSe were compared. The other properties, the metallic compounds and most of the other contacts weren't.", "properties": {"electron barrier": {"bar": "missed, with an error of 0.23 eV in a change of contact in spectra, against 0.20 for predicting no change, though it met the bar in devices and, over all the spectra, for a change of channel", "least_change_taken_as_resolved": "0.45 eV"}, "hole barrier": {"bar": "missed, with an error of 0.23 eV in a change of contact in spectra, against 0.20 for predicting no change, though it met the bar in devices and, over all the spectra, for a change of channel", "least_change_taken_as_resolved": "0.45 eV"}}, "failed": {"a barrier's change between two contacts, against spectra": "an error in a change of 0.23 eV, against a bar of 0.40 and 0.20 for predicting no change, though it beat that against devices"}}, "limits": "This is an ideal, clean and static contact to an undoped sheet, unlike a metal that is evaporated straight onto one. The free sheet's edges are moved rigidly, which leaves out the contact's screening of the gap and the mixing of their states. Barriers read from transistors can be far lower. Only pure Fe, Co and Ni have spin, and no charge density wave is looked for, though a contact's free top layer can relax into one. The sheet can shift one thin slab's work function by up to about 0.3 eV.", "definitions": "The electron barrier is the sheet's conduction edge less the Fermi level, and the hole barrier the Fermi level less its valence edge. The spacing is between the two facing planes of atoms. The work of separation parts the two without letting either relax.", "free_sheet": {"structure": "puckered", "lattice_A": [3.959, 4.351], "ionisation_energy_eV": 5.134, "electron_affinity_eV": 2.996}, "values": {"electron_barrier_eV": 1.795, "hole_barrier_eV": 0.342, "work_function_of_slab_underside_eV": 5.206, "vacuum_level_change_on_adding_sheet_eV": -0.364, "rigid_work_of_separation_J_per_m2": 0.384, "spacing_between_outer_planes_A": 3.087}, "cells": [{"contact_thickness": "2 layers", "contact_strains": [0.0371, -0.013], "area_A2": 68.9, "weight": 0.481, "values": {"electron_barrier_eV": 1.799, "hole_barrier_eV": 0.339, "work_function_of_slab_underside_eV": 5.253, "vacuum_level_change_on_adding_sheet_eV": -0.406, "rigid_work_of_separation_J_per_m2": 0.383, "spacing_between_outer_planes_A": 3.078}, "largest_force_eV_per_A": 0.015, "structure_from_learned_potential": {"cell_A": [[0.0, 8.701, 0.0], [-7.919, -4.351, 0.0], [0.0, 0.0, 29.351]], "symbols": ["Sn", "Sn", "S", "S", "Sn", "Sn", "S", "S", "Sn", "Sn", "S", "S", "Sn", "Sn", "S", "S", "Se", "Se", "Se", "Se", "Se", "Se", "Se", "V", "V", "V", "V", "V", "V", "V", "Se", "Se", "Se", "Se", "Se", "Se", "Se", "Se", "Se", "Se", "Se", "Se", "Se", "Se", "V", "V", "V", "V", "V", "V", "V", "Se", "Se", "Se", "Se", "Se", "Se", "Se"], "positions_A": [[-5.836, 4.132, 19.439], [-3.854, 6.32, 22.351], [-5.83, 4.562, 21.996], [-3.848, 6.695, 19.801], [-5.814, 8.461, 19.425], [-3.851, 10.67, 22.325], [-5.826, 8.907, 21.981], [-3.853, 11.079, 19.782], [-1.87, 4.146, 19.454], [0.111, 6.313, 22.349], [-1.87, 4.557, 22.016], [0.11, 6.696, 19.803], [-1.858, 8.447, 19.419], [0.106, 10.672, 22.337], [-1.869, 8.913, 21.967], [0.108, 11.078, 19.794], [0.033, 0.056, 16.319], [-1.102, 3.165, 16.307], [-3.368, 0.676, 16.313], [-5.626, -1.805, 16.32], [-2.224, 6.28, 16.319], [-4.488, 3.789, 16.306], [-6.752, 1.306, 16.307], [-1.491, 1.277, 14.778], [-2.609, 4.401, 14.775], [-4.874, 1.905, 14.77], [-7.135, -0.578, 14.775], [-3.749, -1.208, 14.775], [-6.017, 5.014, 14.778], [-0.352, 6.877, 14.771], [-1.87, -0.598, 13.24], [-2.999, 2.511, 13.241], [-5.264, 0.022, 13.24], [-7.528, -2.463, 13.244], [-4.134, 5.618, 13.242], [-6.393, 3.134, 13.239], [-0.739, 4.996, 13.239], [0.0, 0.0, 10.08], [-1.131, 3.108, 10.08], [-3.394, 0.622, 10.08], [-5.656, -1.865, 10.08], [-2.262, 6.215, 10.08], [-4.525, 3.729, 10.08], [-6.787, 1.243, 10.08], [-1.508, 1.243, 8.545], [-2.64, 4.351, 8.545], [-4.902, 1.865, 8.545], [-7.164, -0.622, 8.545], [-3.771, -1.243, 8.545], [-6.033, 4.972, 8.545], [-0.377, 6.837, 8.545], [-1.885, -0.622, 7.0], [-3.017, 2.486, 7.0], [-5.279, 0.0, 7.0], [-7.542, -2.486, 7.0], [-4.148, 5.594, 7.0], [-6.41, 3.108, 7.0], [-0.754, 4.972, 7.0]]}, "structure_after_dft": {"cell_A": [[0.0, 8.701, 0.0], [-7.919, -4.351, 0.0], [0.0, 0.0, 29.351]], "symbols": ["Sn", "Sn", "S", "S", "Sn", "Sn", "S", "S", "Sn", "Sn", "S", "S", "Sn", "Sn", "S", "S", "Se", "Se", "Se", "Se", "Se", "Se", "Se", "V", "V", "V", "V", "V", "V", "V", "Se", "Se", "Se", "Se", "Se", "Se", "Se", "Se", "Se", "Se", "Se", "Se", "Se", "Se", "V", "V", "V", "V", "V", "V", "V", "Se", "Se", "Se", "Se", "Se", "Se", "Se"], "positions_A": [[-5.816, 4.109, 19.385], [-3.829, 6.278, 22.323], [-5.807, 4.53, 21.943], [-3.826, 6.678, 19.772], [-5.789, 8.444, 19.38], [-3.822, 10.645, 22.289], [-5.802, 8.887, 21.932], [-3.825, 11.057, 19.738], [-1.842, 4.129, 19.395], [0.137, 6.278, 22.324], [-1.848, 4.528, 21.957], [0.133, 6.681, 19.776], [-1.84, 8.426, 19.386], [0.136, 10.64, 22.303], [-1.844, 8.89, 21.931], [0.136, 11.054, 19.756], [0.003, 0.067, 16.359], [-1.031, 3.157, 16.303], [-3.343, 0.658, 16.311], [-5.677, -1.801, 16.355], [-2.226, 6.284, 16.28], [-4.418, 3.865, 16.237], [-6.687, 1.389, 16.316], [-1.541, 1.148, 14.744], [-2.322, 4.384, 14.779], [-4.621, 2.044, 14.787], [-7.053, -0.398, 14.793], [-3.986, -1.271, 14.743], [-6.254, 5.081, 14.722], [-0.338, 6.909, 14.766], [-1.908, -0.625, 13.226], [-2.915, 2.55, 13.186], [-5.258, 0.103, 13.228], [-7.569, -2.402, 13.226], [-4.158, 5.615, 13.282], [-6.353, 3.174, 13.252], [-0.66, 5.05, 13.17], [0.0, 0.0, 10.128], [-1.131, 3.108, 10.128], [-3.394, 0.622, 10.128], [-5.656, -1.865, 10.128], [-2.262, 6.215, 10.128], [-4.525, 3.729, 10.128], [-6.787, 1.243, 10.128], [-1.508, 1.243, 8.595], [-2.64, 4.351, 8.595], [-4.902, 1.865, 8.595], [-7.164, -0.622, 8.595], [-3.771, -1.243, 8.595], [-6.033, 4.972, 8.595], [-0.377, 6.837, 8.595], [-1.885, -0.622, 7.048], [-3.017, 2.486, 7.048], [-5.279, 0.0, 7.048], [-7.542, -2.486, 7.048], [-4.148, 5.594, 7.048], [-6.41, 3.108, 7.048], [-0.754, 4.972, 7.048]]}}, {"contact_thickness": "2 layers", "contact_strains": [0.0148, -0.0371], "area_A2": 103.35, "weight": 0.519, "values": {"electron_barrier_eV": 1.792, "hole_barrier_eV": 0.346, "work_function_of_slab_underside_eV": 5.162, "vacuum_level_change_on_adding_sheet_eV": -0.325, "rigid_work_of_separation_J_per_m2": 0.385, "spacing_between_outer_planes_A": 3.095}, "largest_force_eV_per_A": 0.035, "structure_from_learned_potential": {"cell_A": [[0.0, 8.701, 0.0], [-11.878, 0.0, 0.0], [0.0, 0.0, 29.574]], "symbols": ["Sn", "Sn", "S", "S", "Sn", "Sn", "S", "S", "Sn", "Sn", "S", "S", "Sn", "Sn", "S", "S", "Sn", "Sn", "S", "S", "Sn", "Sn", "S", "S", "Se", "Se", "Se", "Se", "Se", "Se", "Se", "Se", "Se", "Se", "Se", "V", "V", "V", "V", "V", "V", "V", "V", "V", "V", "V", "Se", "Se", "Se", "Se", "Se", "Se", "Se", "Se", "Se", "Se", "Se", "Se", "Se", "Se", "Se", "Se", "Se", "Se", "Se", "Se", "Se", "Se", "V", "V", "V", "V", "V", "V", "V", "V", "V", "V", "V", "Se", "Se", "Se", "Se", "Se", "Se", "Se", "Se", "Se", "Se", "Se"], "positions_A": [[-10.895, 7.133, 19.649], [-8.933, 9.346, 22.558], [-10.903, 7.582, 22.204], [-8.934, 9.752, 20.012], [-10.907, 11.518, 19.667], [-8.927, 13.701, 22.567], [-10.909, 11.946, 22.219], [-8.922, 14.082, 20.017], [-6.936, 7.152, 19.662], [-4.973, 9.354, 22.573], [-6.948, 7.59, 22.211], [-4.972, 9.741, 20.025], [-6.944, 11.503, 19.654], [-4.969, 13.692, 22.553], [-6.948, 11.939, 22.212], [-4.967, 14.089, 20.006], [-2.991, 7.166, 19.669], [-1.006, 9.342, 22.563], [-2.991, 7.594, 22.224], [-0.999, 9.729, 20.015], [-2.969, 11.482, 19.654], [-1.015, 13.698, 22.574], [-2.985, 11.933, 22.204], [-1.018, 14.101, 20.03], [-2.093, 6.274, 16.499], [-1.013, 3.115, 16.512], [0.065, -0.046, 16.504], [-5.326, 7.07, 16.509], [-4.26, 3.903, 16.503], [-3.17, 0.745, 16.519], [-8.578, 7.857, 16.511], [-7.488, 4.7, 16.515], [-6.417, 1.528, 16.506], [-10.734, 5.488, 16.516], [-9.646, 2.321, 16.501], [-3.916, 5.758, 14.936], [-2.838, 2.605, 14.943], [-1.756, 8.144, 14.942], [-7.155, 6.56, 14.945], [-6.082, 3.394, 14.941], [-4.983, 0.227, 14.944], [-10.401, 7.35, 14.941], [-9.305, 4.189, 14.945], [-8.232, 1.007, 14.935], [-0.666, 4.967, 14.938], [-11.473, 1.812, 14.94], [-2.49, 4.461, 13.374], [-1.413, 1.3, 13.376], [-0.334, 6.835, 13.376], [-5.734, 5.254, 13.374], [-4.653, 2.088, 13.378], [-3.571, 7.626, 13.376], [-8.971, 6.045, 13.379], [-7.893, 2.879, 13.375], [-6.808, 8.415, 13.376], [-11.126, 3.671, 13.376], [-10.052, 0.506, 13.372], [-2.16, 6.328, 10.139], [-1.08, 3.164, 10.139], [0.0, 0.0, 10.139], [-5.399, 7.119, 10.139], [-4.319, 3.955, 10.139], [-3.239, 0.791, 10.139], [-8.638, 7.91, 10.139], [-7.559, 4.746, 10.139], [-6.479, 1.582, 10.139], [-10.798, 5.537, 10.139], [-9.718, 2.373, 10.139], [-3.959, 5.801, 8.572], [-2.88, 2.637, 8.572], [-1.8, 8.174, 8.572], [-7.199, 6.592, 8.572], [-6.119, 3.428, 8.572], [-5.039, 0.264, 8.572], [-10.438, 7.383, 8.572], [-9.358, 4.219, 8.572], [-8.279, 1.055, 8.572], [-0.72, 5.01, 8.572], [-11.518, 1.846, 8.572], [-2.52, 4.482, 7.0], [-1.44, 1.318, 7.0], [-0.36, 6.856, 7.0], [-5.759, 5.274, 7.0], [-4.679, 2.109, 7.0], [-3.599, 7.647, 7.0], [-8.998, 6.064, 7.0], [-7.919, 2.9, 7.0], [-6.839, 8.438, 7.0], [-11.158, 3.691, 7.0], [-10.078, 0.527, 7.0]]}, "structure_after_dft": {"cell_A": [[0.0, 8.701, 0.0], [-11.878, 0.0, 0.0], [0.0, 0.0, 29.574]], "symbols": ["Sn", "Sn", "S", "S", "Sn", "Sn", "S", "S", "Sn", "Sn", "S", "S", "Sn", "Sn", "S", "S", "Sn", "Sn", "S", "S", "Sn", "Sn", "S", "S", "Se", "Se", "Se", "Se", "Se", "Se", "Se", "Se", "Se", "Se", "Se", "V", "V", "V", "V", "V", "V", "V", "V", "V", "V", "V", "Se", "Se", "Se", "Se", "Se", "Se", "Se", "Se", "Se", "Se", "Se", "Se", "Se", "Se", "Se", "Se", "Se", "Se", "Se", "Se", "Se", "Se", "V", "V", "V", "V", "V", "V", "V", "V", "V", "V", "V", "Se", "Se", "Se", "Se", "Se", "Se", "Se", "Se", "Se", "Se", "Se"], "positions_A": [[-10.943, 7.137, 19.598], [-8.981, 9.345, 22.517], [-10.952, 7.58, 22.151], [-8.988, 9.761, 19.968], [-10.963, 11.526, 19.583], [-8.967, 13.688, 22.53], [-10.958, 11.954, 22.129], [-8.96, 14.091, 19.984], [-6.992, 7.169, 19.597], [-5.014, 9.344, 22.529], [-7.003, 7.598, 22.144], [-5.017, 9.746, 19.985], [-7.001, 11.506, 19.6], [-5.013, 13.69, 22.518], [-6.989, 11.935, 22.152], [-5.018, 14.108, 19.967], [-3.051, 7.166, 19.583], [-1.046, 9.332, 22.522], [-3.032, 7.595, 22.132], [-1.043, 9.749, 19.975], [-3.024, 11.498, 19.608], [-1.06, 13.701, 22.521], [-3.039, 11.94, 22.156], [-1.069, 14.105, 19.973], [-1.979, 6.249, 16.461], [-0.988, 3.059, 16.511], [0.052, -0.009, 16.553], [-5.278, 7.012, 16.492], [-4.269, 3.922, 16.521], [-3.171, 0.77, 16.529], [-8.583, 7.859, 16.489], [-7.494, 4.75, 16.546], [-6.317, 1.514, 16.462], [-10.688, 5.487, 16.448], [-9.562, 2.283, 16.487], [-3.656, 5.732, 14.942], [-3.029, 2.637, 14.893], [-1.757, 8.316, 14.914], [-7.286, 6.582, 14.9], [-6.114, 3.641, 14.898], [-4.885, -0.01, 14.942], [-10.552, 7.525, 14.893], [-9.245, 4.086, 14.936], [-7.955, 0.933, 14.94], [-0.496, 4.706, 14.94], [-11.378, 1.806, 14.924], [-2.402, 4.433, 13.342], [-1.397, 1.331, 13.354], [-0.331, 6.821, 13.413], [-5.692, 5.302, 13.35], [-4.67, 2.096, 13.376], [-3.485, 7.579, 13.318], [-8.996, 6.057, 13.377], [-7.823, 2.854, 13.358], [-6.717, 8.384, 13.31], [-11.032, 3.614, 13.293], [-9.984, 0.531, 13.358], [-2.16, 6.328, 10.201], [-1.08, 3.164, 10.201], [0.0, 0.0, 10.201], [-5.399, 7.119, 10.201], [-4.319, 3.955, 10.201], [-3.239, 0.791, 10.201], [-8.638, 7.91, 10.201], [-7.559, 4.746, 10.201], [-6.479, 1.582, 10.201], [-10.798, 5.537, 10.201], [-9.718, 2.373, 10.201], [-3.959, 5.801, 8.64], [-2.88, 2.637, 8.64], [-1.8, 8.174, 8.64], [-7.199, 6.592, 8.64], [-6.119, 3.428, 8.64], [-5.039, 0.264, 8.64], [-10.438, 7.383, 8.64], [-9.358, 4.219, 8.64], [-8.279, 1.055, 8.64], [-0.72, 5.01, 8.64], [-11.518, 1.846, 8.64], [-2.52, 4.482, 7.064], [-1.44, 1.318, 7.064], [-0.36, 6.856, 7.064], [-5.759, 5.274, 7.064], [-4.679, 2.109, 7.064], [-3.599, 7.647, 7.064], [-8.998, 6.064, 7.064], [-7.919, 2.9, 7.064], [-6.839, 8.438, 7.064], [-11.158, 3.691, 7.064], [-10.078, 0.527, 7.064]]}}], "notes_on_the_results": {"notes": ["in the first cell, the contact's top layer has distorted, by up to 0.28 Å, as in a charge density wave that fits this cell or by the sheet's pull, while the slab's bottom was held flat, so the barriers and the step in the vacuum level include any change that this makes in the contact", "in the second cell, the contact's top layer has distorted, by up to 0.30 Å, as in a charge density wave that fits this cell or by the sheet's pull, while the slab's bottom was held flat, so the barriers and the step in the vacuum level include any change that this makes in the contact"]}, "run_times": ["starting structure from the learned potential PET-MAD, 2 runs (58 to 90 atoms): 30 to 41 s each on 16 vCPUs (AMD EPYC).", "r²SCAN+rVV10 relaxation in our DFT code, 2 runs (58 to 90 atoms): 984 to 2,314 s each on 16 vCPUs (AMD EPYC, Intel Xeon).", "r²SCAN+rVV10 single point in our DFT code (58 atoms): 148 s on 16 vCPUs (AMD EPYC).", "r²SCAN+rVV10 single points on the whole and its two parts in our DFT code, 2 runs (58 to 90 atoms): 163 to 315 s each on 16 vCPUs (AMD EPYC).", "r²SCAN+rVV10 single point in our DFT code (90 atoms): 124 s on 60 vCPUs (Intel Xeon)."]}